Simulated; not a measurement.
{"formula": "La2AgP2O", "space_group": "C2/m", "property": "point defect", "of": {"defect": "S on O's site"}, "method": {"name": "HSE06 supercell at one k-point, with the atoms held where r²SCAN left them after a search in PBEsol, and corrected for its size", "program": "VASP 6.6.1, with our DFT code for the band gap and the permittivities, and pydefect 0.10.1 for the correction"}, "notes": ["Charges from +2 to −2 were calculated, in a supercell of 48 atoms whose images lie 10.0 Å apart. There, at one mean-value k-point, away from Γ, VASP relaxed 15 defect structures with PBEsol, and then, with r²SCAN, the best at each charge that the defect held. A relaxation stops, often at its first step in the second functional, once it is predicted to gain under 4 meV more in the first or 8 meV in the second, and that gain is counted. One that runs out of steps may have up to 50 meV left. The size correction (after Kumagai and Oba) uses a static permittivity of 23 to 30 by axis, from our DFT code's perturbation theory with r²SCAN. That functional gives this crystal a direct gap of only 0.41 eV, so the permittivity is a rough one, from a coarse k-mesh that avoids the points of high symmetry.", "VASP then ran HSE06 on one of the defect's structures and on the perfect cell, with the atoms held. Those are the states that were stable in r²SCAN or might become so, and the hybrid hasn't tested any other charge. The valence-band top is the perfect cell's highest level, moved by r²SCAN's step from its k-point to the true top, and the gap of 0.6 eV is HSE06's by our DFT code.", "An electron that might trap itself beside it wasn't sought. Only the nearest neighbours are listed, so longer bonds may be left out.", "The remaining notes are on the crystal's structure and ground state.", "r²SCAN puts Cu's and Ag's filled d levels too high, so such a compound's gap is typically 0.6 to 1.1 eV too narrow, and can close."], "caution": "Some of these results are doubtful; see the notes after them.", "values": {"host_band_gap_eV": 0.58, "stable_charges": [0], "transition_levels": []}, "structure": {"cell": {"a": 15.312, "b": 4.34, "c": 10.157, "beta": 131.01}, "sites": [["La", "4i", 0.1339, 0, 0.3119], ["La", "4i", 0.1726, 0, 0.7307], ["Ag", "4i", 0.4109, 0, 0.1223], ["P", "4i", 0.1517, 0, 0.0312], ["P", "4i", 0.454, 0, 0.55], ["O", "4i", 0.278, 0, 0.6286]], "relaxed_in": "r²SCAN", "starting_structure": "a calculated one, made by putting other elements into a structure from the Materials Project or the Crystallography Open Database and relaxing it with the learned potential PET-OMat"}, "ground_state": {"method": "r²SCAN", "program": "our DFT code", "energy_above_hull_meV_per_atom": 6, "magnetic_order": "none"}, "notes_on_the_results": {"notes": ["The defect is neutral at every Fermi level, with no level found in the gap. No positive state was found to be stable in the gap. No negative state was found to be stable in the gap.", "Counting from the valence-band top, the study from r²SCAN's energies, in the same gap, has no level in the gap.", "At a charge of 0, it has 4 La at 2.66 to 2.81 Å, 1 Ag at 3.14 Å and 1 P at 3.15 Å, where O had 4 La at 2.42 Å and 1 P at 3.27 Å, and lies 0.4 Å off the site.", "Much of the conduction-band bottom lies on La, whose 4f levels r²SCAN misplaces, so the defect's levels are less sure than usual."], "on_the_method": {"known_error": "This sort of defect wasn't checked systematically, but donors' levels deeper than 0.1 eV were 0.3 eV from measured ones on average, and anion vacancies' 0.5 eV."}}, "run_times": {"this_property": ["Our DFT code, r²SCAN single point (12 atoms, 40 k-points): 7 s on 4 vCPUs (Intel Xeon).", "Our DFT code, HSE06 single point with band energies (12 atoms, 72 k-points, bands at 3 k-points): 4.6 min on 16 vCPUs (Intel Xeon).", "Our DFT code, HSE06 single point (12 atoms, 72 k-points): 2.4 min on 16 vCPUs (Intel Xeon).", "Our DFT code, r²SCAN single point with band energies (12 atoms, 81 k-points, bands at 4 k-points): 13 s on 4 vCPUs (Intel Xeon).", "Our DFT code, r²SCAN DFPT permittivity and Born charges with their ground state (12 atoms, 45 k-points): 2.1 min on 16 vCPUs (Intel Xeon).", "Our DFT code, r²SCAN DFPT Γ-point phonons with their ground state (12 atoms, 45 k-points): 9.3 min on 16 vCPUs (Intel Xeon).", "pydefect, finite-size charge corrections, 12 runs: 2 to 3 s each on 4 vCPUs (AMD EPYC), summing to 30 s.", "Its runs, timed or not, include those on the perfect crystal, and the semilocal search for the defect's structures."]}}